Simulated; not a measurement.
{"formula": "PbAc2S4", "space_group": "I-42d", "property": "orbital make-up of the electronic states", "method": {"name": "r²SCAN+rVV10, with Löwdin's projections of the states", "program": "our DFT code", "known_error": "In our tests on 61 crystals, our DFT code and VASP agreed within 0.05 eV on a centre and 1 point on a share nine times in ten, but another choice of orbitals often changes a share by 10 to 60% of itself, and typically moves a centre by 0.1 eV, or by 0.3 for an early metal's d and 0.7 for a metal's p."}, "notes": ["Our DFT code projects the states on free atoms' orbitals, made orthogonal by Löwdin's method, and our own script averages over energy, so counts and shares are approximate.", "A shell's centre is the mean energy of the middle 80% of its filled states, over all its element's atoms, and its marks are the means around their 10% and 90% points. Its count includes its share of the bonds, so a formally empty shell has one too.", "Energies are from the valence-band top, and states are counted down to −12 eV, or −17 for Pb 6s, Pb 6p, Ac 6d and S 3p. A shell may have gaps between its marks, so its centre is a mean and needn't be a level. Weight in a distant band can pull a mark far out, and the centre too.", "The shares of the highest filled and the lowest empty state are means over any states that are degenerate with them. Those within 0.3 eV can differ, since a flatter band nearby can outweigh that state.", "The rest of the states lies in shells that aren't named, such as most elements' outer s, or in no orbital, as between the atoms. Most metals' empty p shells aren't projected on, so their neighbours' counts and shares take in part of that weight.", "The d shell of Ac is wide enough to take in part of the neighbours' states, so its weight in the filled states can be too high.", "The f shell of Ac is empty in the free atom, so its count is mixed in from other states, and its weight in the filled states depends much on the projection.", "r²SCAN puts the empty f levels of Ac too low, so their share of the lowest empty states can be too high.", "These states are calculated without spin–orbit coupling, which would split Pb 6p.", "The remaining notes are on the crystal's structure and ground state.", "The gap in r²SCAN+rVV10 is typically 20 to 30% too narrow, by our tests.", "With spin–orbit coupling a gap in r²SCAN+rVV10 is usually too narrow, so it needn't be nearer the real one than the gap without."], "structure": {"cell": {"a": 8.988, "c": 8.978}, "sites": [["Pb", "4a", 0, 0, 0], ["Ac", "8d", 0.3642, 0.25, 0.125], ["S", "16e", 0.0745, 0.1754, 0.3037]], "relaxed_in": "r²SCAN+rVV10", "starting_structure": "a calculated one from the Alexandria database"}, "values": {"filled_shells": {"Pb 6s": {"electrons_per_atom": 1.9, "centre_eV": -6.4, "lower_mark_eV": -8.4, "upper_mark_eV": -0.7}, "Pb 6p": {"electrons_per_atom": 1.4, "centre_eV": null, "lower_mark_eV": null, "upper_mark_eV": -1.3}, "Ac 6d": {"electrons_per_atom": 1.8, "centre_eV": null, "lower_mark_eV": null, "upper_mark_eV": -0.7}, "Ac 5f": {"electrons_per_atom": 0.5, "centre_eV": -2.93, "lower_mark_eV": -10.9, "upper_mark_eV": -0.4}, "S 3p": {"electrons_per_atom": 4.6, "centre_eV": -1.61, "lower_mark_eV": -3.4, "upper_mark_eV": -0.4}}, "shares_within_0.3_eV_of_the_valence_band_top_percent": {"S 3p": 82, "Pb 6s": 6, "Ac 6d": 5, "Ac 5f": 4, "Pb 6p": 1, "the rest": 3}, "shares_within_0.3_eV_of_the_conduction_band_bottom_percent": {"Pb 6p": 43, "Ac 6d": 31, "S 3p": 12, "Ac 5f": 3, "the rest": 11}, "shares_of_the_highest_filled_state_percent": {"S 3p": 76, "Pb 6s": 13, "Ac 6d": 5, "Ac 5f": 4, "the rest": 2}, "shares_of_the_lowest_empty_state_percent": {"Pb 6p": 46, "Ac 6d": 32, "S 3p": 8, "Ac 5f": 1, "the rest": 13}}, "ground_state": {"method": "r²SCAN+rVV10", "program": "our DFT code", "energy_above_hull_meV_per_atom": 0, "magnetic_order": "none"}, "notes_on_the_results": {"notes": ["Part of Pb 6p lies far down, among the s bands, which pull its lower mark down to −11.9 eV, and can pull its centre too, which comes out at −3.51 eV, so neither is given as a value.", "Part of Ac 6d lies far down, among the s bands, which pull its lower mark down to −11.7 eV, and can pull its centre too, which comes out at −3.81 eV, so neither is given as a value."]}, "run_times": {"this_property": ["Our DFT code, r²SCAN+rVV10 single point with density of states (14 atoms, 4×4×4 k-mesh, 9×9×9 k-mesh for the density of states): 29 s on 16 vCPUs (AMD EPYC)."]}}